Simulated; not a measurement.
{"formula": "CaCrNpO6", "space_group": "P-31c", "property": "orbital make-up of the electronic states", "method": {"name": "r²SCAN+U (U = 1 eV on Cr and 1 eV on Np), with Löwdin's projections of the states", "program": "dft", "known_error": "We haven't tested it with a U on an f shell, and without a U another choice of orbitals often changes a share by 10 to 60% of itself, and typically moves a centre by 0.1 eV, or by 0.3 for an early metal's d and 0.7 for a metal's p."}, "notes": ["The DFT code projects the states on free atoms' orbitals, made orthogonal by Löwdin's method, and our own script averages over energy, so counts and shares are approximate.", "A shell's centre is the mean energy of the middle 80% of its filled states, over all its element's atoms, and its marks are the means around their 10% and 90% points. Its count includes its share of the bonds, so a formally empty shell has one too.", "What a shell has below the lowest energy that is counted, as in the 2s bands of N, O and F, is left out, so its count can be short.", "Energies are from the valence-band top, and states are counted down to −12 eV. A shell may have gaps between its marks, so its centre is a mean and needn't be a level. Weight in a distant band can pull a mark far out, and the centre too.", "The U lowers the filled states of the shell that it acts on and raises the empty ones, so these figures depend on its size.", "In reality the 5f states of Np are much changed by spin–orbit coupling and by correlation, which are left out, so their figures are only a rough guide.", "The shares of the highest filled and the lowest empty state are means over any states that are degenerate with them. Those within 0.3 eV can differ, since a flatter band nearby can outweigh that state.", "The rest of the states lies in shells that aren't named, such as most elements' outer s, or in no orbital, as between the atoms. Most metals' empty p shells aren't projected on, so their neighbours' counts and shares take in part of that weight.", "The empty d shell of Ca is projected on for the shares, and not for the counts.", "The d shells of Ca and Np are wide enough to take in part of the neighbours' states, so their weight in the filled states can be too high.", "The remaining notes are on the crystal's structure and ground state.", "The ground state's two gaps alone don't show whether spin–orbit coupling has inverted the bands.", "In our tests on oxides, the gap in r²SCAN with a U missed measured ones by 0.5 eV on average, and was about as often too wide as too narrow.", "With spin–orbit coupling a gap in r²SCAN+U is usually too narrow, unless the bands are inverted, so it needn't be nearer the real one than the gap without.", "r²SCAN+U can choose the wrong magnetic order, or give one to a crystal that really has none."], "caution": "The crystal's structure or ground state is in some doubt; see the notes after the results.", "values": {"filled_shells": {"Cr 3d": {"electrons_per_atom": 4.1, "centre_eV": -2.44, "lower_mark_eV": -5.0, "upper_mark_eV": -0.3}, "Np 6d": {"electrons_per_atom": 1.7, "centre_eV": -4.67, "lower_mark_eV": -5.5, "upper_mark_eV": -2.8}, "Np 5f": {"electrons_per_atom": 3.5, "centre_eV": -3.02, "lower_mark_eV": -4.5, "upper_mark_eV": -1.3}, "O 2p": {"electrons_per_atom": 4.7, "centre_eV": -3.37, "lower_mark_eV": -5.1, "upper_mark_eV": -1.5}}, "shares_within_0.3_eV_of_the_valence_band_top_percent": {"Cr 3d": 47, "O 2p": 43, "Np 5f": 5, "Ca 3d": 1, "Np 6d": 1, "the rest": 3}, "shares_within_0.3_eV_of_the_conduction_band_bottom_percent": {"Np 5f": 97, "O 2p": 2}, "shares_of_the_highest_filled_state_percent": {"O 2p": 49, "Cr 3d": 42, "Np 5f": 4, "the rest": 4}, "shares_of_the_lowest_empty_state_percent": {"Np 5f": 99, "O 2p": 1}, "other_spins_edge_below_the_valence_band_top_eV": 1.16, "other_spins_edge_above_the_conduction_band_bottom_eV": 0.09, "top_and_bottom_have_opposite_spins": false}, "structure": {"cell": {"a": 5.283, "c": 9.926}, "sites": [["Ca", "2b", 0, 0, 0], ["Cr", "2c", "1/3", "2/3", 0.25], ["Np", "2d", "2/3", "1/3", 0.25], ["O", "12i", 0.0052, 0.3636, 0.143]], "relaxed_in": "r²SCAN+U (U = 1 eV on Cr and 1 eV on Np)", "starting_structure": "a calculated one from the Alexandria database"}, "ground_state": {"method": "r²SCAN+U", "program": "dft", "energy_above_hull_meV_per_atom": 148, "magnetic_order": "ferromagnetic", "kind_of_order_is_decided_in_this_method": false}, "notes_on_the_results": {"notes": ["The remaining notes are on the crystal's structure and ground state.", "The magnetic order is undecided, since the lowest states are too close to rank with confidence.", "The gap depends on the order: in r²SCAN+U and on the same k-points, another state, with opposed spins and no net moment, has a gap that is 0.06 eV wider.", "The electrons with a U may settle in several states, and this is the lowest that a search found in this cell."]}, "run_times": {"this_property": ["r²SCAN+U single point with density of states, 2 runs (18 atoms, 147 k-points, 864-point k-mesh for the density of states, spin-polarised): 66 to 67 s each on 16 vCPUs (Intel Xeon).", "Of these, the runs added for the analysis of the shells (methods run: r²SCAN+U) used 18 vCPU-minutes.", "Of these, the runs added for the analysis of the band edges (methods run: r²SCAN+U) used 18 vCPU-minutes.", "A calculation may also rest on runs that weren't added for it."]}}